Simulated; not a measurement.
{"formula": "NiWO4", "space_group": "P2/c", "property": "the optical frequencies, with the atoms that move in each", "method": {"name": "lattice dynamics at Γ, starting from the crystal as relaxed in revPBE", "program": "our DFT code", "run_in": "revPBE", "as_run": ["Our DFT code calculated the vibrations at Γ by perturbation theory in revPBE, for the relaxed crystal, in its magnetic order."], "in_general": "The harmonic frequencies at the zone centre of the primitive cell are calculated in the ground state's own method and magnetic order, for a metal or an insulator. They leave out the longitudinal shift, anharmonicity and the rest of the zone, so they can't show that a crystal is stable. Against 15 or more crystals' measurements, r²SCAN's and HSE06's highest frequency was typically 2 or 3% off, more if soft. Our DFT code gives the force constants, or VASP the forces on displaced atoms, from which our own scripts take them. The scripts impose the crystal's symmetry and the acoustic sum rule, and find the modes."}, "notes": ["Our DFT code calculated the vibrations at Γ by perturbation theory in revPBE, for the relaxed crystal, in its magnetic order."], "structure": {"cell": {"a": 4.663, "b": 5.763, "c": 4.979, "beta": 90.17}, "sites": [["Ni", "2e", 0, 0.1551, 0.25], ["W", "2f", 0.5, 0.6783, 0.25], ["O", "4g", 0.2417, 0.1245, 0.5966], ["O", "4g", 0.2818, 0.3903, 0.0675]], "relaxed_in": "revPBE", "starting_structure": "a measured one from the Crystallography Open Database"}, "values": {"lowest_optical_vibration_at_Γ_in_cm⁻¹": 86, "highest_vibration_at_Γ_without_the_longitudinal_shift_in_cm⁻¹": 809}, "notes_on_the_results": {"notes": ["Optical vibrations at Γ in cm⁻¹, each with the element that has the largest share of its kinetic energy: 86 (87% W), 138 (67% W), 151 (61% Ni), 166 (51% Ni), 186 (59% Ni), 189 (66% Ni), 195 (80% Ni), 200 (73% Ni), 210 (71% O), 244 (82% O), 262 (73% O), 262 (40% Ni), 282 (82% O), 296 (98% O), 306 (82% O), 314 (94% O), 326 (99% O), 338 (98% O), 350 (91% O), 399 (99% O), 408 (96% O), 415 (100% O), 449 (97% O), 467 (99% O), 504 (100% O), 513 (88% O), 611 (97% O), 623 (96% O), 651 (97% O), 673 (90% O), 702 (92% O), 793 (99% O), 809 (97% O). In a polar crystal these are the transverse frequencies.", "Each element's frequency in cm⁻¹, if one of its atoms moved in every primitive cell, all in step, with the other atoms held, as a root mean square over sites and directions: Ni 193, W 228 and O 478. The root mean square of all the frequencies at Γ, with the three acoustic ones as zero, is 409 cm⁻¹."]}, "run_times": {"this_calculation": ["Our DFT code, revPBE DFPT Γ-point phonons with their ground state (24 atoms, 90 k-points, spin-polarised): 23 min on 16 vCPUs (Intel Xeon)."]}}